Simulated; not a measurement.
{"formula": "NpRu2Si2", "space_group": "I4/mmm", "property": "optical response and colour of a metal", "method": {"name": "r²SCAN", "program": "dft", "known_error": "In our tests on 21 metals, its reflectance near 633 nm missed the measured one by 4 percentage points in the median, but by 19 to 28 in copper, TiN and AuAl₂, and in an earlier test by 38 in VN."}, "notes": ["The spectrum is that of independent particles, without local fields or spin–orbit coupling. The free electrons' damping isn't calculated, but taken as 0.1 eV. The transitions between bands are smeared by 0.1 eV, and their lifetimes, which would smooth peaks and dips, are left out.", "A reflectance is a flat surface's at normal incidence, and the colour is that of its mirror reflection in daylight. They and ε are means over polarisations. The film is free-standing and has that mean ε, and the sunlight is AM1.5G. The sphere is far smaller than the wavelength, and a value for a range is a mean over photon energy.", "These are the figures of the magnetic order that is given, and can change much with that order. The plasma energy and colour can be far off if the moments are false. Correlation, which makes the electrons of a narrow f band heavier, is left out, so the real plasma energies are probably lower. r²SCAN misplaces the f levels of Np, so the transitions from or to them are unreliable.", "The lowest plasmon is taken as the first energy at which ε₁ rises through zero with an ε₂ under 2, or under 5 if that zero is sharp. The strongest peak of energy loss can lie far higher. Over 8 eV ε₁ often grazes zero, so the plasmon can be many eV wide, and another zero could have counted. Its energy hasn't been tested against measurement.", "The remaining notes are on the crystal's structure and ground state.", "A partly filled 5f shell has several states in r²SCAN, and a calculation can end in one that is up to 0.1 eV per atom above the lowest, with another gap and another ranking of the magnetic orders. In our tests, r²SCAN's volumes for metals with moments on uranium, plutonium or americium ran from 6% too small to 15% too large.", "The ground state's moments on neptunium are the spins alone, without the orbital moments that spin–orbit coupling brings. The real moments on neptunium, and their order, may be quite different, and in many such metals they vanish.", "DFT can miss strong correlation in the 5f bands of neptunium, so the real states at the Fermi level may be quite different.", "r²SCAN can give a metal moments that are too large, or that the real one lacks, and can choose the wrong order."], "values": {"unscreened_plasma_energy_of_free_electrons_eV": 3.62, "polarisation_of_plasmon_and_onset": "along c", "lowest_plasmon_eV": 17.18, "interband_onset_eV": null, "reflectance_percent": {"450 nm": 43, "550 nm": 49, "633 nm": 49, "650 nm": 49}, "permittivity_at_633_nm": {"ε1": 5.9, "ε2": 18}, "interband_ε2": {"0.5 eV": 64, "0.75 eV": 36, "1 eV": 21, "1.25 eV": 17, "1.5 eV": 16, "2 eV": 18, "3 eV": 12, "5 eV": 9.7}, "colour_CIELAB": {"L*": 75, "a*": -2, "b*": 6, "C*": 6}, "sunlight_absorbed_by_an_opaque_piece_percent": 47, "daylight_through_a_10_nm_film_percent": 26, "width_of_hyperbolic_range_eV": null, "absorption_of_a_small_sphere_in_water_um2_per_um3": {"400 to 700 nm": 16, "700 to 1350 nm": 6.9}, "mean_interband_ε2_from_800_to_2500_nm": 28}, "structure": {"cell": {"a": 4.18, "c": 9.624}, "sites": [["Np", "2a", 0, 0, 0], ["Ru", "4d", 0, 0.5, 0.25], ["Si", "4e", 0, 0, 0.3673]], "relaxed_in": "r²SCAN", "starting_structure": "a measured one from the Crystallography Open Database"}, "ground_state": {"method": "r²SCAN", "program": "dft", "energy_above_hull_meV_per_atom": 0, "magnetic_order": "antiferromagnetic"}, "notes_on_the_results": {"notes": ["The free electrons' plasma energy is 3.62 eV (3.0 across c and 4.6 along c). The plasmon is given for light polarised along c, where the crystal conducts best. That polarisation's ε₁ first rises through zero at 1.70 eV, but with an ε₂ of 15 that is too damped to count as a plasmon. The lowest zero that is sharp, or has little loss, is the plasmon at 17.18 eV.", "For light polarised along c, the ε₂ of the transitions between bands is already over 1 at 0.3 eV, the lowest energy that is looked at, so no onset is given. A clear window, in which it stays under 1 just above the plasmon, is looked for only where the plasmon lies under 5 eV.", "At 633 nm, by axis, ε is 9.0 + 20i across c and −0.43 + 14i along c.", "The absorption of a small sphere of it in water has no strong, clear peak between 0.5 and 5 eV, but rises to 39 μm² per μm³ by 5 eV. The sphere's plasmon needs ε₁ near −3.5 and a small ε₂.", "From 0.87 eV to 1.70 eV, ε₁ is negative for one polarisation and positive for another, and that is the widest of several such stretches. But to count as hyperbolic it has to be larger in size than ε₂ in both, and no such range is 0.05 eV wide. Within that stretch it comes nearest at 1.32 eV, where ε is 4.0 + 18i across c and −5.8 + 15i along c.", "The order of its spins splits polarisations that the structure makes alike, so its contrast between polarisations and any hyperbolic range may owe something to that order, and aren't given as values."]}, "run_times": {"this_property": ["r²SCAN single point with independent-particle optics (10 atoms, 576 k-points, 95 empty bands, spin-polarised): 33 min on 16 vCPUs (AMD EPYC)."]}}